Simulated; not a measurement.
{"formula": "BaNi2", "space_group": "P2_1/m", "property": "magnetic ground state among collinear orders", "method": {"name": "r²SCAN+rVV10", "program": "dft", "known_error": "On metals of V to Ni other than oxides and halides in our tests, it told rightly whether a magnet has a net moment or is an antiferromagnet in 82 of 96, made strong magnets' net moments 14% too large on average, and gave moments to 13 of 22 that have no magnetic order. Its competing phases and elements may have used any of our builds. Put on one zero, their energies agreed within 0.13 meV per atom in nine of ten, but about one magnetic run in fifty ended in another state."}, "notes": ["The moments are spins alone, and a site's is that within a sphere whose radius is about 0.4 of its atom's shortest bond.", "A label such as Ni1 counts that element's sites, in the structure's order.", "Moments that are too large can reverse the polarisation's sign, as they do in iron.", "In our tests, without rVV10, r²SCAN made most magnetic metals' net moments too large, a few by over half. A weak moment can be several times too large, and even a large one may not be real."], "caution": "Some of these results are doubtful; see the notes after them.", "structure": {"cell": {"a": 4.57, "b": 4.069, "c": 8.897, "beta": 90.74}, "sites": [["Ba", "2e", 0.2399, 0.25, 0.2727], ["Ni", "2e", 0.1227, 0.25, 0.9537], ["Ni", "2e", 0.6277, 0.25, -0.0004]], "relaxed_in": "r²SCAN+rVV10", "starting_structure": "a calculated one from the Alexandria database"}, "values": {"magnetic_order": "ferromagnetic", "kind_of_order_is_decided_in_this_method": true, "net_moment_μB_per_formula_unit": 1.15, "magnetisation_T": 0.16, "site_moments_μB": {"Ni1": 0.49, "Ni2": 0.51}, "spin_polarisation_at_fermi_level_percent": -16, "list_of_orders": [{"order": "parallel spins", "energy_meV_per_magnetic_atom": 0}, {"order": "spins opposed in all of the Ni1–Ni1 pairs at 8.38 Å", "energy_meV_per_magnetic_atom": 7.1}, {"order": "no moments", "energy_meV_per_magnetic_atom": 19.3}]}, "ground_state": {"method": "r²SCAN+rVV10", "program": "dft", "energy_above_hull_meV_per_atom": 86}, "notes_on_the_results": {"notes": ["By their coarse meshes of k-points, the list's energies can be several meV off.", "The polarisation is averaged over about 0.1 eV, and is negative since it favours the minority spin.", "Learned potentials relaxed some other structures of this formula and put them higher, and DFT didn't calculate them, so one may still be lower.", "This is the lowest state found from 21 collinear starts. The list's distances and energies, per Ni, are from rougher runs with fewer k-points, on the structure relaxed from parallel spins. With the two compared states relaxed and with the full k-points, the best other state lies 5.8 meV per Ni higher."]}}